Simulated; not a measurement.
{"formula": "CsBaCoF6", "space_group": "Imma", "property": "relaxed structure and formation energy", "method": {"name": "r²SCAN+U (U = 2.3 eV on Co)", "program": "dft", "known_error": "On oxides and halides with a U in our tests, it missed measured formation enthalpies by 0.03 eV per atom and volumes by 1% on average. Its competing phases and elements may have used any of our builds. Put on one zero, their energies agreed within 0.13 meV per atom in nine of ten, but about one magnetic run in fifty ended in another state."}, "notes": ["A learned potential took the relaxation's first steps, and DFT finished it. No distortion of lower symmetry was looked for, except any that an order of spins or orbitals brings, so the crystal may be unstable against one.", "The hull is built from a list of measured and predicted phases of these elements, in the same method. Most of those were relaxed by a learned potential and then loosely by DFT, which in a few left the potential's cell as it was.", "The energies of the metals with a U, and of O₂, F₂ and Cl₂, each have a shift that is fitted to measured formation enthalpies.", "In our tests on fluorides of Cr and Co, the method favoured the metal's higher valence by about 0.2 eV per metal atom, which bears on the energy above the hull.", "A label such as F1 counts that element's sites, in the structure's order.", "The formation energy is relative to bcc Cs, bcc Ba, Co's fitted energy and F₂'s fitted energy.", "Our list of phases has no other structure of this formula, so none was compared.", "In our tests on five chlorides and bromides, the gap in r²SCAN with a U was up to 1.5 eV too narrow. We have tested no fluoride, whose gap may be several eV too narrow.", "r²SCAN+U can choose the wrong magnetic order, or give one to a crystal that really has none."], "caution": "Some of these results are doubtful; see the notes after them.", "structure": {"cell": {"a": 7.628, "b": 8.501, "c": 10.402}, "sites": [["Cs", "4e", 0, 0.25, 0.5925], ["Ba", "4a", 0, 0, 0], ["Co", "4c", 0.25, 0.25, 0.25], ["F", "4e", 0, 0.25, 0.1865], ["F", "4e", 0, 0.25, 0.8716], ["F", "16j", 0.21, 0.0903, 0.3727]], "relaxed_in": "r²SCAN+U (U = 2.3 eV on Co)", "before_relaxation": {"source": "a calculated one from the Alexandria database", "space_group": "Imma", "cell": {"a": 7.798, "b": 8.608, "c": 10.51}, "sites": [["Cs", "4e", 0, 0.25, 0.5931], ["Ba", "4a", 0, 0, 0], ["Co", "4c", 0.25, 0.25, 0.25], ["F", "4e", 0, 0.25, 0.1889], ["F", "4e", 0, 0.25, 0.8711], ["F", "16j", 0.213, 0.0916, 0.373]]}}, "values": {"formation_energy_eV_per_atom": -3.062, "energy_above_hull_meV_per_atom": 31, "band_gap_eV": 2.39, "gap_is_direct": true, "least_direct_gap_eV": 2.39, "density_g_per_cm3": 4.36, "volume_Å3_per_atom": 18.74, "magnetic_order": "antiferromagnetic", "kind_of_order_is_decided_in_this_method": true, "net_moment_μB_per_formula_unit": 0.0, "dimensions_of_bonding": 3, "is_polar": false, "nearest_neighbours_Å": {"Co–F": 1.89, "Ba–F": 2.51, "Cs–F": 2.9}, "neighbours": {"Cs": "11 F (9 at 2.90 to 3.33 and 2 at 3.83 Å) [1 more F at 4.22 Å]", "Ba": "8 F (2 at 2.51, 4 at 2.69 and 2 at 2.88 Å)", "Co": "6 F (4 at 1.89 and 2 at 2.02 Å) [CoF₆ octahedron, angles 86 to 94°]", "F1": "2 Co at 2.02 Å (142° apart) and 2 Ba at 2.88 Å", "F2": "2 Ba at 2.51 Å (116° apart) and 3 Cs (1 at 2.90 and 2 at 3.83 Å)", "F3": "1 Co at 1.89 Å, 1 Ba at 2.69 Å and 2 Cs at 3.10 and 3.33 Å"}, "shortest_distances_of_other_pairs_Å": {"Co–Co": 3.81, "Ba–Co": 3.86}, "lowest_mixture_of_other_formulas": [{"formula": "CsCoF4", "space_group": "I4/mcm", "share_of_atoms": 0.667, "formation_energy_eV_per_atom": -2.541, "structure_is_from": "the Materials Project"}, {"formula": "BaF2", "space_group": "Fm-3m", "share_of_atoms": 0.333, "formation_energy_eV_per_atom": -4.197, "structure_is_from": "the Materials Project"}], "energy_above_that_mixture_meV_per_atom": 31}, "notes_on_the_results": {"notes": ["Through its 8 F, Ba shares edges with 2 Ba and 4 Co. Through its 6 F, Co shares edges with 4 Ba, and corners with 2 Co (Co–F–Co 142°). That count leaves out Cs.", "Occupations of the d shells' natural orbitals, out of 1 for each spin, with U = 2.3 eV on Co: Co, majority 1.00 × 3, 0.99 × 2 and minority 1.00, 0.31, 0.21, 0.11 × 2.", "The electrons with a U may settle in several states, and this is the lowest that a search found in this cell.", "The band gap is direct, at the zone-boundary point k = (0.5, 0, 0.5). Here k is in the reciprocal axes of the conventional cell."]}, "run_times": {"relaxation_and_ground_state": ["The learned potential PET-OMat, first guess at the structure, which DFT may not use (18 atoms): 16 s on 4 vCPUs (AMD EPYC).", "r²SCAN+U single point, 10 runs (18 atoms): from 10 s (3×3×3 k-mesh, light settings) to 40 s (5×5×5 k-mesh) on 4 vCPUs, summing to 4.5 min.", "r²SCAN+U single point, 7 runs (spin-polarised): from 14 s (36 atoms, 16 k-points, light settings) to 34 s (18 atoms, 5×5×5 k-mesh) on 16 vCPUs (Intel Xeon), summing to 2.5 min.", "r²SCAN+U search for the lowest filling of the orbitals, 3 runs (18 atoms, 2×2×2 k-mesh, spin-polarised, light settings): 34 s to 11 min each on 4 vCPUs (Intel Xeon), summing to 16 min.", "r²SCAN+U relaxation, 2 runs (18 atoms, 3×3×3 k-mesh, spin-polarised): 14 s (5 steps) and 17 s (6 steps) on 16 vCPUs (Intel Xeon).", "r²SCAN+U relaxation (18 atoms, 3×3×3 k-mesh, 6 steps): 22 s on 4 vCPUs (Intel Xeon).", "r²SCAN+U single point with band energies, 3 runs (18 atoms, 5×5×5 k-mesh, spin-polarised): from 30 s (bands at 18 k-points) to 41 s (bands at 70 k-points) on 16 vCPUs (Intel Xeon), summing to 1.8 min.", "Together these used 2.7 vCPU-hours."]}}